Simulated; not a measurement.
{"kind": "a ferroelectric domain wall's energy and its barrier to moving", "material": "AlN", "phase": "wurtzite (P6₃mc), whose non-polar parent has flat hexagonal layers. That phase is assumed, and needn't be the stable one, nor switch in practice", "condition": "a bulk crystal strained across its polar axis, by −3% in both directions, with c relaxed, as in a film", "wall": "180° wall on (10-10), the zigzag inversion boundary IDB*", "method": "Plane-wave PAW DFT at 0 K, with no applied field and no zero-point energy, in our DFT code, whose builds are named with the runs below. The main method is r²SCAN+rVV10, on whose forces the structures were relaxed. The periodic cell has 36 sites and two walls, and is 23 Å long. Its first two vectors are the single domain's, and its third was free, under that domain's own stress, so that the energies are enthalpies. The two domains were joined at a plane and relaxed, from 3 starts. The learned potential PET-MAD then relaxed 15 shaken or shifted copies of one wall, and found no other low form that passed our tests. The step is a climbing elastic band of 7 images, on which one wall moves by 2.61 Å to its next like place, everywhere at once. PET-MAD relaxed 4 starting paths, and DFT 1 of them, with steps that the potential proposed. All that was done again in r²SCAN and PBEsol, each from its own relaxed crystal. The values in LDA and HSE06 are single points on the main method's structures, stretched to each one's own lattice, which tend to agree better than separate relaxations would. Our DFT code's energies are on a 4×6×1 k-mesh through Γ, where the relaxations had it shifted, at a cutoff of 540 eV (510 in HSE06). Its search for lower electronic states was on for each of those points, which were closed shells, without spin. A real wall moves far more easily, by small nuclei and with the help of heat.", "numerical_checks": "In a few early wurtzites and PbTiO₃, VASP's wall energies and barriers on the same structures lay within 3% of these. In 19 walls a search three times as wide changed no energy by over 0.1%, and lowered no barrier by over 3.4 mJ/m² (7%). In short cells of 17 wurtzites and PbTiO₃ the RPA's wall energies lay 3 to 14% over r²SCAN's, and its barriers within 9%. In AgI, CuI and CuBr its energies were 25 to 290% higher, and its barriers up to 41%. In nine fluorites its energies lay within 3%, but for the Pbca wall's, which were about 10 mJ/m² (35 to 71%) lower, and its barriers were up to 54% higher. In longer cells GaN's values moved by under 1%, and the energy and barrier of PbTiO₃'s 90° wall by 1.5 and 11%.", "series": ["The 180° wall on (10-10), the zigzag inversion boundary IDB*, in bulk AlN that is strained across its polar axis, changing the biaxial strain"], "lab_check": "No measured barrier or binding energy was found, nor any directly measured wall energy, so those are unchecked. The main method met five of six marks on walls' structure and gap, which were set beforehand. At GaN's (10-10) wall one domain's Ga layers lie 7.5 pm along c from the other's N layers, against a measured 8 ± 1 (7% less), and the wall expands by 4.7 pm, against 0 ± 4, which is the miss (1.7% of the planes' spacing; Labat et al., doi:10.1021/acsnano.5b03857). That plane is lower than (11-20), as is seen. The gap there is unchanged within 0.4%, where luminescence suggests a fall of 0.55% (arXiv:1607.04036). That met its mark only barely, so small changes of a gap shouldn't be trusted. In GaN with 31% Sc, the steps between facing columns are 2% larger for the metals, and 15% smaller for N, than those imaged in a film that its authors modelled at that share (arXiv:2312.08645).", "wall_energy_mJ_per_m2": {"r²SCAN+rVV10": 292.6, "r²SCAN": 277.5, "PBEsol": 289.7, "LDA": 305.6, "HSE06": 281.9}, "barrier_to_one_step_mJ_per_m2": {"r²SCAN+rVV10": 737.1, "r²SCAN": 731.6, "PBEsol": 686.5, "LDA": 724.5, "HSE06": 728.7}, "agreement": "The methods agree on the sign of the wall's energy, and span 9% of the largest value. The methods agree on the sign of the barrier, and span 7% of the largest value.", "frame": "The wall lies in the xy plane, with the domain A above it and B below, and a step moves it upwards, so that B grows. From the non-polar parent, A's cations are shifted against its anions towards +x, and B's towards −x, and at a 90° wall both towards +z as well. A row is a line of atoms along x.", "in_r²SCAN+rVV10": {"single_domain": {"lattice_Å": {"a": 3.011, "c": 5.051}, "tensile_stress_GPa": {"a": -16.6, "c": 0.0}, "change_of_polarisation_as_the_wall_passes_by_Berry_phases_µC_per_cm2": 299.5}, "expansion_across_the_wall_pm": 2, "offset_of_A's_cation_lattice_from_B's_along_x_and_y_pm": [73, 0], "rows_across_the_wall": {"columns": "element, height above the wall (Å), shift along x (Å) from the middle of its three anions in the basal plane and the two along c", "rows": ["Al -4.3 -0.637", "Al -3.5 -0.644", "Al -1.7 -0.645", "Al -0.9 -0.524", "Al 0.9 0.524", "Al 1.7 0.645", "Al 3.5 0.644", "Al 4.3 0.637", "Al 6.1 0.639"]}, "bonds_and_charges": {"about": "An ion's neighbours are the counter-ions within 1.27 times the mean of its three shortest bonds.", "in_a_domain": {"Al": {"ions_by_number_of_neighbours": {"4": 2}, "shortest_mean_longest_bond_Å": [1.852, 1.861, 1.887], "least_and_most_Bader_charge": [2.5, 2.5]}, "N": {"least_and_most_Bader_charge": [-2.5, -2.5]}}, "within_2.9_Å_of_the_wall": {"Al": {"ions_by_number_of_neighbours": {"4": 4}, "shortest_mean_longest_bond_Å": [1.831, 1.851, 1.903], "least_and_most_Bader_charge": [2.5, 2.51]}, "N": {"least_and_most_Bader_charge": [-2.51, -2.5]}}, "the_same_at_the_top_of_the_step": {"Al": {"ions_by_number_of_neighbours": {"3": 1, "4": 4}, "shortest_mean_longest_bond_Å": [1.795, 1.843, 1.942], "least_and_most_Bader_charge": [2.5, 2.51]}, "N": {"least_and_most_Bader_charge": [-2.52, -2.48]}}}, "step": {"wall's_area_in_the_cell_Å2": 15.2, "images'_energies_meV": [0, 265, 607, 700, 580, 700, 615, 256, 0], "share_of_the_step's_dipole_by_formal_charges": [0.0, 0.11, 0.23, 0.32, 0.5, 0.68, 0.77, 0.89, 1.0], "furthest_move": "Al, by 0.72 Å", "order": "The cell's 2 moving rows go one after another.", "field_that_would_tilt_every_image_below_the_start_to_first_order_MV_per_cm": 36.0}}, "in_r²SCAN": {"lattice_Å": {"a": 3.014, "c": 5.056}, "tensile_stress_GPa": {"a": -16.5, "c": 0.0}, "change_of_polarisation_as_the_wall_passes_by_Berry_phases_µC_per_cm2": 298.6}, "in_PBEsol": {"lattice_Å": {"a": 3.02, "c": 5.067}, "tensile_stress_GPa": {"a": -15.2, "c": 0.0}, "change_of_polarisation_as_the_wall_passes_by_Berry_phases_µC_per_cm2": 297.9}, "band_edges": {"about": "On the k-mesh, with the potentials lined up in the middles of the domains.", "r²SCAN+rVV10": {"gap_of_a_single_domain_eV": 5.313, "gap_of_the_cell_with_walls_eV": 5.299, "shifts_of_its_valence_and_conduction_edges_eV": [-0.02, -0.03]}, "HSE06": {"gap_of_a_single_domain_eV": 6.074, "gap_of_the_cell_with_walls_eV": 6.068, "shifts_of_its_valence_and_conduction_edges_eV": [-0.02, -0.03]}}, "structure_in_r²SCAN+rVV10": {"about": "The atoms within 5.5 Å of the plane where the domains were joined, in Å.", "cell": [[5.051, 0.0, 0.0], [0.0, 3.011, 0.0], [0.0, 1.505, 23.508]], "atoms": ["Al -0.288 1.506 -4.350", "N 2.875 1.506 -4.350", "Al 2.233 0.000 -3.488", "N 0.349 0.000 -3.484", "Al -0.294 0.000 -1.738", "N 2.886 0.000 -1.747", "Al 2.244 1.506 -0.915", "N 0.342 1.506 -0.913", "Al 0.434 1.506 0.924", "N 2.337 1.506 0.922", "Al 2.972 3.011 1.748", "N -0.207 3.011 1.756", "Al 0.446 3.011 3.498", "N 2.329 3.011 3.493", "Al 2.966 1.506 4.360", "N -0.196 1.506 4.360"]}, "run_times": ["r²SCAN+rVV10 relaxation of the unit cell in our DFT code, with starts or steps proposed by the learned potential PET-MAD, and its Berry phases, 2 runs (4 atoms): 26 to 32 s each on 8 vCPUs (AMD EPYC).", "r²SCAN+rVV10 relaxations and elastic bands of a clean wall in our DFT code, with starts or steps proposed by the learned potential PET-MAD (36 atoms): 235 s on 8 vCPUs (AMD EPYC).", "r²SCAN+rVV10 single points in our DFT code, with a search for lower electronic states (36 atoms): 28 s on 8 vCPUs (AMD EPYC).", "LDA relaxation of the unit cell in our DFT code, with starts or steps proposed by the learned potential PET-MAD, and its Berry phases, 2 runs (4 atoms): 17 to 19 s each on 8 vCPUs (AMD EPYC).", "LDA single points in our DFT code, with a search for lower electronic states (36 atoms): 14 s on 8 vCPUs (AMD EPYC).", "HSE06 relaxation of the unit cell in our DFT code, with starts or steps proposed by the learned potential PET-MAD, 2 runs (4 atoms): 19 to 21 s each on 8 vCPUs (AMD EPYC).", "HSE06 single points in our DFT code, with a search for lower electronic states (36 atoms): 18 s on one H200.", "r²SCAN relaxation of the unit cell in our DFT code, with starts or steps proposed by the learned potential PET-MAD, and its Berry phases, 2 runs (4 atoms): 22 to 29 s each on 8 vCPUs (AMD EPYC).", "r²SCAN relaxations and elastic bands of a clean wall in our DFT code, with starts or steps proposed by the learned potential PET-MAD (36 atoms): 270 s on 8 vCPUs (AMD EPYC).", "r²SCAN single points in our DFT code, with a search for lower electronic states (36 atoms): 20 s on 8 vCPUs (AMD EPYC).", "PBEsol relaxation of the unit cell in our DFT code, with starts or steps proposed by the learned potential PET-MAD, and its Berry phases, 2 runs (4 atoms): 20 to 30 s each on 8 vCPUs (AMD EPYC).", "PBEsol relaxations and elastic bands of a clean wall in our DFT code, with starts or steps proposed by the learned potential PET-MAD (36 atoms): 282 s on 8 vCPUs (AMD EPYC).", "PBEsol single points in our DFT code, with a search for lower electronic states (36 atoms): 15 s on 8 vCPUs (AMD EPYC)."]}